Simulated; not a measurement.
{"formula": "LaCe2GeN5", "space_group": "I4/mcm", "property": "refractive index and optical absorption", "method": {"name": "r²SCAN by independent particles, moved to HSE06's gap, without excitons, local fields, phonons or spin–orbit coupling", "program": "dft", "known_error": "In our tests on 54 crystals with direct gaps over 1.2 eV, it missed the refractive index measured below the gap by 3% on average, while Abbe numbers were about a quarter too high, and absorption near the edge was often only half the measured."}, "notes": ["The onsets share the error of HSE06's gap. In our three tests on gaps that end in an empty f level, HSE06 without spin–orbit coupling lay 0 to 1.1 eV above the measured optical gap.", "Coordinates of k are in the reciprocal axes of the conventional cell."], "caution": "Some of these results are doubtful; see the notes after them.", "values": {"refractive_index_at_long_wavelengths": 3.08, "electronic_permittivity": 9.5, "refractive_index_at_589_nm": 3.81, "refractive_index_at_589_nm_by_polarisation": {"across c": 3.94, "along c": 3.54}, "birefringence_at_long_wavelengths": 0.154, "birefringence_at_589_nm": 0.403, "abbe_number": null, "onset_of_direct_absorption_at_1_per_μm_eV": 2.0, "onset_above_band_gap_eV": 0.17, "onset_of_direct_absorption_at_10_per_μm_eV": 2.33, "direct_absorption_at_589_nm_per_μm": 2.3, "efficiency_of_an_ideal_solar_cell_0.5_μm_thick_by_direct_absorption_percent": 20.4}, "structure": {"cell": {"a": 6.661, "c": 11.299}, "sites": [["La", "4a", 0, 0, 0.25], ["Ce", "8h", 0.1819, 0.6819, 0], ["Ge", "4b", 0, 0.5, 0.25], ["N", "4c", 0, 0, 0], ["N", "16l", 0.1484, 0.6484, 0.358]], "relaxed_in": "r²SCAN", "starting_structure": "a calculated one from the Alexandria database"}, "ground_state": {"method": "r²SCAN", "program": "dft", "energy_above_hull_meV_per_atom": 0, "magnetic_order": "none"}, "notes_on_the_results": {"notes": ["Every transition is moved up by 0.80 eV, which makes the least direct gap 1.84 eV, as in HSE06. That is also its band gap, to within 0.02 eV.", "The transition across r²SCAN's least direct gap, at the zone-boundary point k = (0, 0, 1), is forbidden or nearly so: its Kane energy 2|p|²/m is under 0.01 eV. No transition at that point up to 3.0 eV higher has a mean Kane energy of 1 eV.", "Some polarisation reaches 1 per μm at 1.98 eV, and at 2.23 eV all of them do, a spread of 0.25 eV. By axis, it is first reached at 1.98 eV across c and 2.23 eV along c.", "Up to 9 eV, the mean ε₂, smoothed by 0.1 eV, has peaks of 13 at 2.9 eV and 8.5 at 7.9 eV.", "Light of 589 nm lies above the direct gap, so the index there is the real part of a complex one, which we haven't tested and which can change fast with the wavelength. The mean index rises by 0.7621 from 656 to 486 nm, for an Abbe number of 3.7, which doesn't count, since the crystal absorbs at or near those wavelengths.", "Sunlight (AM1.5G) offers 18.9 mA/cm² above the band gap of 1.83 eV, of which a film 500 nm thick on a mirror, with no reflection at its front, absorbs 14.6. With only the radiative loss of a perfect absorber with that gap, a film's efficiency would be 20.4%.", "r²SCAN misplaces the f levels of La and Ce, so the transitions from or to them are unreliable.", "The remaining notes are on the crystal's structure and ground state.", "At its size, the gap in r²SCAN is typically 20 to 40% too narrow, by our tests, and can be under half the real one."]}, "run_times": {"this_property": ["HSE06 single point with band energies (18 atoms, 75 k-points, bands at 4 k-points): 2.9 min on 16 vCPUs (Intel Xeon).", "r²SCAN single point with independent-particle optics (18 atoms, 128 k-points, 201 bands, k·p interpolation between the k-points): 2.6 min on 4 vCPUs (Intel Xeon).", "r²SCAN single point with independent-particle optics (18 atoms, 128 k-points, 1 k-point for the optics, 96 empty bands): 46 s on 4 vCPUs (Intel Xeon).", "Together these used 60 vCPU-minutes."]}}